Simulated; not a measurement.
{"formula": "Ca2Rh5B2Sb", "space_group": "P4/mbm", "property": "electric field gradients and quadrupole couplings", "method": {"name": "r²SCAN", "program": "dft", "known_error": "In our tests on 74 crystals, 83 quadrupole couplings of various elements lay typically 10% from the measured ones, and within 25% four times in five, though small ones can be far off."}, "notes": ["The gradients are for atoms at rest. Vzz is the tensor's principal value of largest size. A coupling is the size of eQVzz/h, for the isotope's tabulated quadrupole moment Q (Stone, IAEA, INDC(NDS)-0833, 2021). A site's number counts its element's sites in the structure's order.", "Spin–orbit coupling is left out, which can move the gradients at and beside Sb. In our tests it moved some heavy elements' by next to nothing, and Bi's in Bi₂Se₃ by over half."], "caution": "Some of these results are doubtful; see the notes after them.", "values": {"sites": {"Ca": {"Vzz_1e21_V_per_m2": 3.25, "asymmetry": 0.79, "isotope": "43Ca", "quadrupole_coupling_size_MHz": 3.21, "highest_NQR_line_MHz": 0.641}, "Rh1": {"Vzz_1e21_V_per_m2": -7.69, "asymmetry": 0.33}, "Rh2": {"Vzz_1e21_V_per_m2": -2.7, "asymmetry": 0.44}, "B": {"Vzz_1e21_V_per_m2": -0.43, "asymmetry": 0.77, "isotope": "11B", "quadrupole_coupling_size_MHz": 0.424, "highest_NQR_line_MHz": 0.232}, "Sb": {"Vzz_1e21_V_per_m2": 23.1, "asymmetry": 0.0, "Vzz_axis": "along c", "isotope": "121Sb", "quadrupole_coupling_size_MHz": 303, "highest_NQR_line_MHz": 91.0}}}, "structure": {"cell": {"a": 9.676, "c": 3.114}, "sites": [["Ca", "4g", 0.1761, 0.6761, 0], ["Rh", "2c", 0, 0.5, 0.5], ["Rh", "8j", 0.0704, 0.2258, 0.5], ["B", "4g", 0.3797, 0.8797, 0], ["Sb", "2a", 0, 0, 0]], "relaxed_in": "r²SCAN", "starting_structure": "a calculated one from the Alexandria database"}, "ground_state": {"method": "r²SCAN", "program": "dft", "energy_above_hull_meV_per_atom": 35, "magnetic_order": "none"}, "notes_on_the_results": {"notes": ["By Löwdin's projections, Sb's p orbital along the axis of Vzz holds 0.95 electrons, and the two across it 1.22 each on average. These counts move charge from anions to cations, so they compare only between sites with like neighbours, and to about 0.03 electron. In our tests such counts followed large changes of a gradient, but not always those of about 10%.", "At Ca, Rh1, Rh2 and B, a coarser mesh of k-points may change the gradient by up to a quarter, or by 0.04 × 10²¹ V/m² where it is small."]}, "run_times": {"this_property": ["r²SCAN single point with electric field gradients, 2 runs (20 atoms): 7 s (288 k-points) and 34 s (640 k-points) on 16 vCPUs.", "r²SCAN single point (20 atoms, 288 k-points): 19 s on 16 vCPUs (Intel Xeon).", "Together these used 16 vCPU-minutes."]}}